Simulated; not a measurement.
{"step": "acac* + HI* → Hacac* + I*", "abbreviations": {"Hacac": "acetylacetone (enol), C5H8O2", "acac": "acetylacetonate, C5H7O2"}, "face": "Rh(111)", "about": "Part of a network of reactions for the thermal atomic layer deposition of Rh on itself. The slab was cut from the crystal at rev-vdW-DF2's lattice (a = 3.811 Å), and is 6.6 Å thick, with its lowest 50% of atoms held. In rev-vdW-DF2's tests of this slab with Cl, CO and an adatom, a finer k-mesh than the energies' moved an energy of adsorption by up to 0.01 eV (0.6%), a wider cell (where the site was the same) by 0.04 eV (2.1%), and more held layers by 0.06 eV (3.0%), where the percentages are of those energies' mean size. The clean slab has no moment in rev-vdW-DF2, but r²SCAN+rVV10 has a magnetic state that is 3 meV an atom lower, which isn't used.", "method": "Plane-wave PAW DFT in our DFT code. rev-vdW-DF2 made the structures and vibrations, from starts that learned potentials proposed, and r²SCAN+rVV10, optB88-vdW and RPBE are single points on those structures. optB88-vdW is close kin to rev-vdW-DF2, so their agreement shows little, and RPBE has no dispersion, so it binds large fragments too weakly. A star marks what is adsorbed. Each fragment is alone in its cell on a clean face, where a film that grows is crowded and rough. Energies are electronic, with no zero-point energy unless they say so. The slab is Rh64, with its lowest 32 atoms held, in a cell of 1.01 nm² by 25 Å, with a dipole correction. Its k-mesh is 2×2 shifted for structures and 3×3 shifted for energies, which are extrapolated from a Gaussian smearing of 0.2 eV. Each energy had a search for lower electronic states. rev-vdW-DF2's also tested for a magnet, and the other methods have spin only where it found one. Wavenumbers are with the slab held still, so by the reduced mass the stretch of a bond to one of its atoms is too low, by up to about half where that atom is much the lighter. Reactants and products are each at their lowest found, and apart, from runs that aren't among those timed here. Atoms count as bonded within 1.22 times the sum of their covalent radii plus 0.1 Å, and hollows of different stacking aren't told apart.", "search": "The learned potential PET-MAD began 36 scans and 80 guesses with the bonds half made, and refined the lowest. DFT tried 1 of the lowest paths, and a lower one may exist. Moves between sites and conformers are taken to be faster than the step. One calculator jumped between all these structures, which is the likely cause of any warning on its trajectory's energy.", "known_errors": ["Against 15 barriers of small molecules on Ru, Rh, Ir and NiAl, derived from measurements (three are those of functionals that match molecular beams, one of them RPBE), the mean absolute error was 0.41 eV (46% of the mean size) in rev-vdW-DF2, 0.50 (55%) in r²SCAN+rVV10, 0.35 (39%) in optB88-vdW and 0.16 (18%) in RPBE. On average rev-vdW-DF2 put the 7 from the gas 0.56 eV (77%) too low, the 5 splittings on the surface 0.29 eV (31%) too low and the 3 recombinations 0.28 eV (22%) too high. In rev-vdW-DF2, 29 differences between them of over 0.2 eV (0.87 on average) were 58% off, and 86% had the right sign. So rev-vdW-DF2 missed our pass mark (0.2 eV and 25%, with differences under 50% off and 85% right in sign). RPBE met it. Trends between faces are barely tested. No measured case had a halogen, a precursor or a large ligand, or was on Mo or a silicide.", "A random 162 steps were searched again on PET-MAD alone, about three times as hard and from another seed. In rev-vdW-DF2 its top was over 0.1 eV lower (about 14% of a typical barrier) in 24, and that much higher in 11. Only 10 of the lower ones were converged saddles that lead to the products, and those were at most 0.5 eV lower.", "As a test of the program alone, VASP made r²SCAN+rVV10 single points on the same structures for 1099 steps of smaller fragments without spin. Its barriers differed from our DFT code's by a mean 0.004 eV (0.6% of their mean size), and by at most 0.03."], "outcome": "On the lowest proposed path DFT found no saddle, and its start relaxed straight to the products. The top is no stationary point: DFT relaxed it with its reacting coordinates held where PET-MAD's path was highest, and with springs on any other bond within the adsorbate that was about to part.", "top_above_the_reactants_eV": {"rev-vdW-DF2": -0.1, "r²SCAN+rVV10": -0.17, "optB88-vdW": -0.06, "RPBE": 0.12, "range": "0.29 eV, 258% of their mean size (0.11 eV without RPBE)"}, "reaction_energy_eV": {"rev-vdW-DF2": -1.92, "r²SCAN+rVV10": -2.09, "optB88-vdW": -1.82, "RPBE": -1.77, "range": "0.32 eV, 17% of their mean size (0.27 eV without RPBE)", "signs": "agree"}, "rates": {"about": "By transition-state theory, at kT/h over the highest in free energy of the top and the two sides, with no tunnelling, diffusion or count of equivalent paths. Where two fragments meet, a constant is per site, and is to be multiplied by both coverages. The adsorbate's atoms vibrate harmonically on a rigid slab, with imaginary modes and those under 50 cm⁻¹ raised to that, which understates the entropy of what is loosely bound.", "°C": [200, 300, 400], "forward": {"rev-vdW-DF2_zero_point_change_to_the_top_eV": -0.02, "rev-vdW-DF2_prefactor_over_the_top_at_300_°C_per_s": "1.0e+12", "log10_rate_constant_per_s": {"rev-vdW-DF2": [13.0, 13.1, 12.9], "r²SCAN+rVV10": [13.0, 13.1, 13.1], "optB88-vdW": [12.9, 12.8, 12.7], "RPBE": [11.0, 11.1, 11.3], "range": [2.0, 2.0, 1.8], "range_without_RPBE": [0.1, 0.3, 0.4]}}, "backward": {"rev-vdW-DF2_zero_point_change_to_the_top_eV": -0.19, "rev-vdW-DF2_prefactor_over_the_top_at_300_°C_per_s": "2.3e+13", "log10_rate_constant_per_s": {"rev-vdW-DF2": [-4.4, -1.0, 1.2], "r²SCAN+rVV10": [-6.3, -2.5, 0.2], "optB88-vdW": [-3.5, -0.5, 1.7], "RPBE": [-4.9, -1.6, 0.7], "range": [2.8, 2.0, 1.5], "range_without_RPBE": [2.8, 2.0, 1.5]}}}, "in_rev-vdW-DF2": {"apart": {"acac*": "C to 1 Rh (×3); O to 2 Rh; O to 1 Rh", "HI*": "I to 1 Rh", "Hacac*": "C to 1 Rh (×3); O to 1 Rh (×2)", "I*": "I to 3 Rh"}, "along_the_path": {"top": {"eV_against_the_top_on_the_structures_mesh": 0.0, "parting_I15–H16_Å": 1.65, "forming_O14–H16_Å": 1.47, "bonded": "C to 1 Rh (×3); O to 1 Rh (×2); I to 2 Rh"}, "after": {"eV_against_the_top_on_the_structures_mesh": -1.68, "parting_I15–H16_Å": 3.41, "forming_O14–H16_Å": 1.05, "bonded": "C to 1 Rh (×3); O to 1 Rh (×2); I to 3 Rh"}}, "at_the_top": {"bonds_to_the_slab_Å": {"C5–Rh(s)": [2.24], "O6–Rh(s)": [2.07], "C7–Rh(s)": [2.17], "C9–Rh(s)": [2.15], "O14–Rh(s)": [2.1], "I15–Rh(s)": [2.71, 2.79]}, "own_bonds_Å": {"C1–C5": 1.51, "C5–O6": 1.33, "C5–C7": 1.45, "C7–C9": 1.48, "C9–C10": 1.51, "C9–O14": 1.38, "I15–H16": 1.65}, "bader_charge_e": -0.57, "bader_charges_e": {"C1": 0.01, "C5": 0.62, "O6": -1.03, "C7": -0.1, "C9": 0.48, "C10": 0.03, "O14": -1.0, "I15": 0.1}, "work_function_eV": {"clean": 5.43, "with_it": 4.37}, "d_band_centre_of_the_bonded_atoms_when_clean_eV": -1.77, "largest_move_of_a_slab_atom_Å": 0.14, "wavenumbers_cm-1": "165i 52i 56 79 102 117 144 159 181 226 231 267 283 298 313 356 414 434 456 513 570 611 805 835 878 933 976 983 991 1071 1150 1192 1263 1336 1340 1376 1387 1410 1412 1417 1640 2860 2895 2935 2982 3012 3021 3030", "structure_Å": "C1 0.00 0.00 2.91; H2 -0.28 -0.22 3.95; H3 0.86 0.69 2.90; H4 0.30 -0.96 2.45; C5 -1.21 0.57 2.20; O6 -2.22 -0.28 2.05; C7 -1.34 2.02 2.15; H8 -0.48 2.55 2.57; C9 -2.55 2.85 2.08; C10 -2.65 3.98 3.08; H11 -2.82 3.56 4.09; H12 -3.50 4.64 2.84; H13 -1.73 4.58 3.10; O14 -3.75 2.19 1.90; I15 -5.75 0.03 2.42; H16 -4.51 1.11 2.52; Rh(s) -0.86 1.35 0.13; Rh(s) -2.27 -0.97 0.09; Rh(s) -2.26 3.68 0.12; Rh(s) -3.65 1.39 -0.04; Rh(s) -4.98 -1.03 0.05; Rh(s) -6.37 1.35 0.04"}}, "notes": ["In rev-vdW-DF2, r²SCAN+rVV10, optB88-vdW the top lies below the reactants or the products, so the barrier is only the rise to the higher of those."], "run_times": ["a search for a fragment's poses with the learned potential PET-MAD (78 atoms): 331 s on 16 vCPUs (AMD EPYC).", "a search for a step's saddles with the learned potential PET-MAD (80 atoms): 1,372 s on 16 vCPUs (AMD EPYC).", "rev-vdW-DF2 search for a saddle and its ends in our DFT code, with the learned potential PET-MAD choosing the steps (80 atoms): 575 s on 16 vCPUs (AMD EPYC).", "rev-vdW-DF2 relaxation of a slab in our DFT code (64 atoms): 27 s on 16 vCPUs (AMD EPYC).", "rev-vdW-DF2 single point on a slab in our DFT code, with a search for lower electronic states, 3 runs (64 to 80 atoms): 18 to 471 s each on 16 vCPUs (AMD EPYC).", "r²SCAN+rVV10 single point on a slab in our DFT code, with a search for lower electronic states, 2 runs (64 to 80 atoms): 101 to 201 s each on 16 vCPUs (AMD EPYC).", "optB88-vdW single point on a slab in our DFT code, with a search for lower electronic states, 2 runs (64 to 80 atoms): 40 to 95 s each on 16 vCPUs (AMD EPYC).", "RPBE single point on a slab in our DFT code, with a search for lower electronic states, 2 runs (64 to 80 atoms): 29 to 52 s each on 16 vCPUs (AMD EPYC).", "rev-vdW-DF2 force constants of an adsorbate by finite differences in our DFT code, 3 runs (80 atoms): 560 to 893 s each on 16 vCPUs (AMD EPYC)."]}